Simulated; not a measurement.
{"formula": "Sr2(NO3)(OH)3", "space_group": "P-62m", "property": "Seebeck coefficient against doping and temperature", "of": {"carriers": "electrons"}, "method": {"name": "Boltzmann equation at a constant relaxation time, on r²SCAN's bands with spin–orbit coupling", "program": "The DFT code and BoltzTraP2 26.3.1", "known_error": "In our only tests with gaps over 1 eV in r²SCAN, on three oxides and TiCoSb, whose gaps reach 2.2 eV, it fell short of all 14 measured coefficients, typically by a third."}, "notes": ["BoltzTraP2 interpolated the bands from 62 k-points that symmetry leaves distinct, and misses further points near the edges by about 1 meV.", "Each mass is that of one parabolic band with as many electrons and the same conductivity or Seebeck coefficient.", "The values without an axis are for grains of all orientations side by side.", "While one sign of carrier conducts, the coefficient depends on how the relaxation time changes with energy, and not on its length. The second set of values has scattering in proportion to the density of states, which in doped crystals missed measurements by more, nearly always falling short, and sometimes had the wrong sign.", "The highest power factor is sought among the dopings of 10¹⁷ to 10²¹ per cm³ that give the coefficient the carriers' own sign, and leave the Fermi level within 0.5 eV of the gap.", "Doping only moves the Fermi level in the static crystal's bands, which is crude at 10²¹ per cm³. Phonon drag and polarons are left out, and whether the crystal can be so doped or so heated isn't calculated.", "The remaining notes are on the crystal's structure and ground state.", "The gap in r²SCAN is typically 20 to 30% too narrow, by our tests."], "structure": {"cell": {"a": 6.596, "c": 3.555}, "sites": [["Sr", "2c", "1/3", "2/3", 0], ["N", "1a", 0, 0, 0], ["H", "3g", 0.3082, 0, 0.5], ["O", "3f", 0.8102, 0, 0], ["O", "3g", 0.4543, 0, 0.5]], "relaxed_in": "r²SCAN", "starting_structure": "a measured one from the Crystallography Open Database"}, "values": {"net_doping_per_cm3": [1e+18, 1e+19, 1e+20, 1e+21], "seebeck_coefficient_microvolt_per_K": {"300 K": [-617, -420, -228, -78], "600 K": [-710, -512, -316, -135], "900 K": [-756, -558, -360, -168]}, "seebeck_coefficient_with_scattering_by_density_of_states_microvolt_per_K": {"300 K": [-554, -356, -168, -19], "600 K": [-646, -448, -253, -78], "900 K": [-703, -505, -308, -123]}, "seebeck_coefficient_by_axis_microvolt_per_K": {"a": {"300 K": [-608, -410, -218, -54], "600 K": [-681, -482, -285, -91], "900 K": [-714, -515, -317, -115]}, "c": {"300 K": [-634, -436, -246, -107], "600 K": [-747, -549, -353, -174], "900 K": [-793, -595, -397, -204]}}, "conductivity_over_relaxation_time_1e18_per_ohm_m_s": {"300 K": [0.0091, 0.091, 0.88, 6.5], "600 K": [0.0065, 0.064, 0.63, 5.0], "900 K": [0.0048, 0.048, 0.47, 4.0]}, "conductivity_over_relaxation_time_by_axis_1e18_per_ohm_m_s": {"a": {"300 K": [0.0088, 0.087, 0.83, 5.4], "600 K": [0.0053, 0.053, 0.51, 3.5], "900 K": [0.0033, 0.033, 0.32, 2.4]}, "c": {"300 K": [0.0099, 0.099, 0.98, 8.8], "600 K": [0.0087, 0.087, 0.86, 8.0], "900 K": [0.0077, 0.077, 0.76, 7.2]}}, "fermi_level_above_the_conduction_band_bottom_eV": {"300 K": [-0.12, -0.06, 0.0, 0.11], "600 K": [-0.31, -0.19, -0.07, 0.08], "900 K": [-0.52, -0.35, -0.17, 0.03]}, "conductivity_mass_in_electron_masses": {"300 K": [3.1, 3.1, 3.2, 4.3], "600 K": [4.4, 4.4, 4.5, 5.6], "900 K": [5.9, 5.9, 6.0, 7.0]}, "seebeck_mass_in_electron_masses": {"300 K": [2.6, 2.6, 2.6, 2.7], "600 K": [2.7, 2.7, 2.7, 2.6], "900 K": [2.6, 2.5, 2.5, 2.4]}, "highest_power_factor_over_relaxation_time_1e10_W_per_m_K2_s": {"300 K": 5.4, "600 K": 9.8, "900 K": 12}, "doping_at_that_power_factor_per_cm3": {"300 K": 3e+20, "600 K": 6e+20, "900 K": 8e+20}, "seebeck_coefficient_at_that_power_factor_microvolt_per_K": {"300 K": -149, "600 K": -174, "900 K": -187}, "gap_of_these_bands_eV": 3.37}, "ground_state": {"method": "r²SCAN", "program": "dft", "energy_above_hull_meV_per_atom": 0, "magnetic_order": "none"}, "notes_on_the_results": {"notes": ["The bands have a gap of 3.37 eV, against a gap of 3.37 eV without spin–orbit coupling.", "Within 0.3 eV of their bottom, the conduction bands have minima at A (one valley). Valleys with a barrier of under 15 meV between them count as one."]}, "run_times": {"this_property": ["r²SCAN+SOC single point with band energies, 2 runs (12 atoms, 112 k-points): 11 s (bands at 60 k-points) and 12 s (bands at 42 k-points) on 16 vCPUs (AMD EPYC).", "BoltzTraP2, band interpolation and Boltzmann transport (12 atoms, 16 bands, 62 irreducible k-points): 10 s on 4 vCPUs (AMD EPYC).", "BoltzTraP2, band interpolation and search for valleys (12 atoms, 16 bands, 62 irreducible k-points): 3 s on 4 vCPUs (AMD EPYC).", "Together these used 7.0 vCPU-minutes."]}}